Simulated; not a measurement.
{"property": "core-level binding energies and their shifts (XPS)", "surface": "Mo(110), with half a layer of O in threefold hollows (2×1)", "species": "AlMe2(OiPr) (isopropoxodimethylaluminium), after a reaction on the surface. It is split into C4H10AlO (bonded to the surface's Mo and O) and CH3 (bonded to the surface's Mo). Within the adsorbate 1 Al–C bond opened.", "structure_from": "r²SCAN+rVV10 in our DFT code relaxed it, after a search with a learned potential. That search was for the whole adsorbate and met this product on the way, so other products may lie lower, and the barrier to it wasn't calculated. In that functional it lies at -3.25 eV from the clean slab and the free adsorbate.", "series": ["Core levels of the products of the adsorption of compounds of Al on Mo(110), with half a layer of O in threefold hollows (2×1), changing the ligands", "Core levels of the products of the adsorption of AlMe2(OiPr) on metals with adsorbed O, changing the metal, with its usual cover of O", "Core levels of the products of the adsorption of AlMe2(OiPr) on the metals, nitrides and oxides that meet in selective deposition, changing the surface"], "slab": "The slab was cut from the bulk crystal, with 4 atomic layers. The lowest 2 are held at the bulk's places. Here its cell has 64 Mo, 9 O, Al, 5 C and 13 H in all, on 1.12 nm², which makes 0.89 of the added species per nm². The pattern of O is borrowed from W(110).", "definition": "A binding energy is the energy that takes one electron out of that atom's core shell, with the other electrons relaxed and the nuclei held, as in the main line of an X-ray photoelectron spectrum (XPS). It counts from the Fermi level. For a shift from a gas, the clean face's work function is added. A shift is this line less the other, so that a positive one is a higher binding energy. Its initial-state part is the change in the depth of the shell's Kohn–Sham level without a hole, and its final-state part is the rest, which is negative where the hole is better screened. Satellites, multiplets and vibrations are left out.", "method": "Plane-wave PAW DFT in VASP 6.6.1, in r²SCAN, RPBE and PBEsol, all on that one structure, with a cutoff of 450 eV, real-space projectors, Gaussian smearing of 0.15 eV, a Γ-centred 3×3 mesh, and the Coulomb kernel cut off across the vacuum. The PAW files are Mo_sv, O, Al_GW, C and H. Each energy is the difference of two self-consistent total energies, with and without the hole (ΔSCF). The hole is spherical and has no spin, and the rest of the core is frozen. The runs have no spin. The electron goes to the Fermi level. Our own classical correction, for a charge and its mirror image with the calculated dipole, takes out the repulsion of the hole's periodic images. Charges are Bader's, from critic2, and count the hole's own. They're only a rough guide to a shift, since a hole makes its atom's basin swell, and the border between two atoms of one element moves easily. So a species' gain of Bader electrons overstates what the hole draws from the slab, most of all where its atom is bonded to the surface. A bond here is a distance within about 0.4 Å of the sum of two covalent radii. For H that is 0.3 Å, so a line's fragment may be named without an H that bridges to the surface.", "scale": "The calculation gives only differences, so each functional is made to match one measured line of each element, which no shift depends on: Al 2p3/2 at 72.7 eV from the Fermi level in aluminium (as given by Preobrajenski et al., 2021); O 1s at 539.9 eV in H2O gas (as given by Ozaki et al., 2016); C 1s at 290.84 eV in CH4 gas (as given by Wang and Chong, 2025); Mo 3d5/2 at 227.9 eV from the Fermi level in molybdenum (as given by the X-Ray Data Booklet).", "known_errors": "Our lab check was on faces of metals, clean and with atoms or small molecules. r²SCAN missed 19 measured shifts of the substrate's own top atoms by 0.07 eV on average, or 20% of their mean size (RPBE by 0.06 eV and PBEsol by 0.06 eV), and by 0.1 at most, and had the right sign in 15 of the 15 of 0.2 eV or more. It missed 34 binding energies by 0.20 eV on average, or 0.05% (RPBE by 0.26 eV and PBEsol by 0.27 eV), and by 0.7 at most. In a change of those from one species or surface to another it missed by 0.29 eV, or 23% of the changes' mean size. That met our own marks. It had no case like this one, with such a species on this sort of substrate, so these values' errors may be larger. The scale of Al is set in a metallic crystal, and carries over to other materials less well. On such scales r²SCAN's binding energies of gases were off from measurements by -0.1 to +0.1 eV for Sn, -1.2 to -0.3 eV for Ti, -1.1 to -0.3 eV for Cr, +0.3 to +0.4 eV for Fe and +0.2 to +0.9 eV for Co (at most 0.3%), and no other element was tested. A distance between such a line and another element's has that error too, and shifts between like compounds should be surer. On the molecules by which we chose the PAW files, r²SCAN's shifts differed on average from those of all-electron PySCF, whose whole core relaxes, by 0.15 eV for Al (6%; 6 molecules; 0.09 eV in the final-state part alone), 0.03 eV for O (2%; 8 molecules; 0.05 eV in the final-state part alone), 0.05 eV for C (1%; 10 molecules; 0.03 eV in the final-state part alone) and 0.17 eV for Mo (3%; 4 molecules; 0.04 eV in the final-state part alone). In tests on Al, Cu or Ru, a line moved by 0.02 eV on average and 0.07 at most with the holes twice as far apart, at the same coverage (6 holes, in PBEsol); by 0.01 eV on average and 0.02 at most with a finer k-mesh (6 holes, in PBEsol); by 0.04 eV on average and 0.14 at most with a cutoff of 600 eV and exact projectors (6 holes, in r²SCAN). At the top of a tall species the holes' distance moved one by 0.11 eV. No thicker slab of a metal was tested. No shift of a surface species from a free molecule was checked against measurements, and such a one also has the error of the face's vacuum level. The lines are for this coverage, and include the field of the species in the other cells. In three PBEsol tests outside metals, a quarter of the coverage moved a line by 0.14 to 0.37 eV, or 14 to 27% of the species' change to the vacuum level. A line also depends on its structure: bonds 0.02 Å shorter moved one molecule's Hf 4f by 0.22 eV.", "substrate": {"about": "Its own lines are of a hole in a supercell of 64 atoms of the bulk crystal, at the slab's calculated lattice. The scales' crystals have lattices of their own, so even a pure metal's line can differ a little from the one that sets its scale.", "binding_energy_eV": {"Mo 3d5/2": {"r²SCAN": 227.9, "RPBE": 227.9, "PBEsol": 227.9}}, "clean_face's_work_function_eV": {"r²SCAN": 5.09, "RPBE": 4.9, "PBEsol": 5.16}, "work_function_with_the_species_in_r²SCAN_eV": 4.04}, "lines": [{"line": "Al 2p3/2", "atom": "Al1", "which_is": "Al in C4H10AlO, bonded to O and C, and to 2 O of the surface", "atoms_like_it_with_itself": 1, "bond_lengths_ang": {"O": [1.79], "C": [1.93], "surface O": [1.81, 1.82]}, "height_over_the_clean_face's_outermost_heavy_atom_ang": 1.4, "binding_energy_eV": {"r²SCAN": 74.1, "RPBE": 74.1, "PBEsol": 73.97}, "shifts": [{"from": "free AlMe2(OiPr)'s Al bonded to O and 2 C", "eV": {"r²SCAN": -0.25, "RPBE": -0.35, "PBEsol": -0.25}, "initial-state_part_in_r²SCAN_eV": 1.79, "final-state_part_in_r²SCAN_eV": -2.04}], "in_r²SCAN": {"bader_charge_without_and_with_the_hole_e": [2.4, 2.7], "species'_gain_of_bader_electrons_with_the_hole": 0.47, "correction_for_the_hole's_images_already_included_eV": -0.05}}, {"line": "O 1s", "atom": "O2", "which_is": "O in C4H10AlO, bonded to C and Al, and to Mo of the surface", "atoms_like_it_with_itself": 1, "bond_lengths_ang": {"C": [1.46], "Al": [1.79], "surface Mo": [2.27]}, "height_over_the_clean_face's_outermost_heavy_atom_ang": 1.1, "binding_energy_eV": {"r²SCAN": 531.7, "RPBE": 531.67, "PBEsol": 531.81}, "shifts": [{"from": "free AlMe2(OiPr)'s O bonded to C and Al", "eV": {"r²SCAN": -0.01, "RPBE": -0.12, "PBEsol": 0.04}, "initial-state_part_in_r²SCAN_eV": 2.42, "final-state_part_in_r²SCAN_eV": -2.43}], "in_r²SCAN": {"bader_charge_without_and_with_the_hole_e": [-1.35, -0.82], "species'_gain_of_bader_electrons_with_the_hole": 0.36, "correction_for_the_hole's_images_already_included_eV": -0.06}}, {"line": "C 1s", "atom": "C3", "which_is": "C in CH3, bonded to 3 H, and to 3 Mo of the surface", "atoms_like_it_with_itself": 1, "bond_lengths_ang": {"H": [1.1, 1.1, 1.11], "surface Mo": [2.27, 2.46, 2.64]}, "height_over_the_clean_face's_outermost_heavy_atom_ang": 0.8, "binding_energy_eV": {"r²SCAN": 283.82, "RPBE": 283.91, "PBEsol": 283.96}, "shifts": [{"from": "free AlMe2(OiPr)'s C bonded to 3 H and Al", "eV": {"r²SCAN": -0.66, "RPBE": -0.76, "PBEsol": -0.56}, "initial-state_part_in_r²SCAN_eV": 2.36, "final-state_part_in_r²SCAN_eV": -3.02}], "in_r²SCAN": {"bader_charge_without_and_with_the_hole_e": [-0.53, -1.24], "species'_gain_of_bader_electrons_with_the_hole": 0.57, "correction_for_the_hole's_images_already_included_eV": -0.01}}, {"line": "C 1s", "atom": "C4", "which_is": "C in C4H10AlO, bonded to H, O and 2 C", "atoms_like_it_with_itself": 1, "bond_lengths_ang": {"H": [1.09], "O": [1.46], "C": [1.51, 1.52]}, "height_over_the_clean_face's_outermost_heavy_atom_ang": 2.0, "binding_energy_eV": {"r²SCAN": 286.45, "RPBE": 286.41, "PBEsol": 286.41}, "shifts": [{"from": "free AlMe2(OiPr)'s C bonded to H, O and 2 C", "eV": {"r²SCAN": -0.35, "RPBE": -0.48, "PBEsol": -0.37}, "initial-state_part_in_r²SCAN_eV": 1.57, "final-state_part_in_r²SCAN_eV": -1.92}], "in_r²SCAN": {"bader_charge_without_and_with_the_hole_e": [0.48, -0.57], "species'_gain_of_bader_electrons_with_the_hole": 0.37, "correction_for_the_hole's_images_already_included_eV": -0.11}}, {"line": "C 1s", "atom": "C5", "which_is": "C in C4H10AlO, bonded to 3 H and Al", "atoms_like_it_with_itself": 1, "bond_lengths_ang": {"H": [1.09, 1.09, 1.09], "Al": [1.93]}, "height_over_the_clean_face's_outermost_heavy_atom_ang": 3.1, "doubt": "With a hole in every cell the work function is under 2 eV, so the species probably draws too many electrons. In one such test, putting the holes twice as far apart cut those by 30%, and the line by 0.11 eV.", "binding_energy_eV": {"r²SCAN": 284.28, "RPBE": 284.43, "PBEsol": 284.37}, "shifts": [{"from": "free AlMe2(OiPr)'s C bonded to 3 H and Al", "eV": {"r²SCAN": -0.2, "RPBE": -0.23, "PBEsol": -0.15}, "initial-state_part_in_r²SCAN_eV": 1.19, "final-state_part_in_r²SCAN_eV": -1.39}], "in_r²SCAN": {"bader_charge_without_and_with_the_hole_e": [-0.77, -1.37], "species'_gain_of_bader_electrons_with_the_hole": 0.31, "correction_for_the_hole's_images_already_included_eV": -0.26}}, {"line": "C 1s", "atom": "C6", "which_is": "C in C4H10AlO, bonded to 3 H and C", "atoms_like_it_with_itself": 2, "bond_lengths_ang": {"H": [1.09, 1.09, 1.09], "C": [1.51]}, "height_over_the_clean_face's_outermost_heavy_atom_ang": 2.9, "doubt": "With a hole in every cell the work function is under 2 eV, so the species probably draws too many electrons. In one such test, putting the holes twice as far apart cut those by 30%, and the line by 0.11 eV.", "binding_energy_eV": {"r²SCAN": 285.13, "RPBE": 285.25, "PBEsol": 285.11}, "shifts": [{"from": "free AlMe2(OiPr)'s C bonded to 3 H and C", "eV": {"r²SCAN": -0.07, "RPBE": -0.11, "PBEsol": -0.05}, "initial-state_part_in_r²SCAN_eV": 1.43, "final-state_part_in_r²SCAN_eV": -1.5}], "in_r²SCAN": {"bader_charge_without_and_with_the_hole_e": [-0.04, -1.09], "species'_gain_of_bader_electrons_with_the_hole": 0.32, "range_of_the_like_atoms'_initial-state_shifts_from_this_one_eV": [0.0, 0.09], "correction_for_the_hole's_images_already_included_eV": -0.24}}, {"line": "Mo 3d5/2", "atom": "Mo7", "which_is": "surface Mo bonded to O and 10 Mo, and to C of the species", "atoms_like_it_with_itself": 2, "bond_lengths_ang": {"O": [2.23], "Mo": "2.59 to 3.29", "species C": [2.64]}, "height_over_the_clean_face's_outermost_heavy_atom_ang": -1.1, "binding_energy_eV": {"r²SCAN": 227.99, "RPBE": 227.95, "PBEsol": 227.96}, "shifts": [{"from": "the substrate's own line", "eV": {"r²SCAN": 0.09, "RPBE": 0.06, "PBEsol": 0.07}, "initial-state_part_in_r²SCAN_eV": 0.29, "final-state_part_in_r²SCAN_eV": -0.2}], "in_r²SCAN": {"bader_charge_without_and_with_the_hole_e": [0.39, -0.04], "correction_for_the_hole's_images_already_included_eV": 0.0}}, {"line": "O 1s", "atom": "O8", "which_is": "surface O bonded to 3 Mo, and to Al of the species", "atoms_like_it_with_itself": 2, "bond_lengths_ang": {"Mo": [2.06, 2.08, 2.37], "species Al": [1.81]}, "height_over_the_clean_face's_outermost_heavy_atom_ang": 0.2, "binding_energy_eV": {"r²SCAN": 530.83, "RPBE": 530.84, "PBEsol": 531.06}, "in_r²SCAN": {"bader_charge_without_and_with_the_hole_e": [-1.34, -0.87], "range_of_the_like_atoms'_initial-state_shifts_from_this_one_eV": [0.0, 0.1], "correction_for_the_hole's_images_already_included_eV": 0.0}}, {"line": "Mo 3d5/2", "atom": "Mo9", "which_is": "surface Mo bonded to O and 10 Mo, and to O of the species", "atoms_like_it_with_itself": 1, "bond_lengths_ang": {"O": [2.37], "Mo": "2.54 to 3.26", "species O": [2.27]}, "height_over_the_clean_face's_outermost_heavy_atom_ang": -1.1, "binding_energy_eV": {"r²SCAN": 227.99, "RPBE": 227.95, "PBEsol": 227.97}, "shifts": [{"from": "the substrate's own line", "eV": {"r²SCAN": 0.09, "RPBE": 0.06, "PBEsol": 0.07}, "initial-state_part_in_r²SCAN_eV": 0.26, "final-state_part_in_r²SCAN_eV": -0.17}], "in_r²SCAN": {"bader_charge_without_and_with_the_hole_e": [0.38, -0.04], "correction_for_the_hole's_images_already_included_eV": 0.0}}, {"line": "Mo 3d5/2", "atom": "Mo10", "which_is": "surface Mo bonded to 2 O and 10 Mo, and to C of the species", "atoms_like_it_with_itself": 1, "bond_lengths_ang": {"O": [2.06, 2.08], "Mo": "2.61 to 3.17", "species C": [2.46]}, "height_over_the_clean_face's_outermost_heavy_atom_ang": -1.1, "binding_energy_eV": {"r²SCAN": 228.35, "RPBE": 228.3, "PBEsol": 228.3}, "shifts": [{"from": "the substrate's own line", "eV": {"r²SCAN": 0.45, "RPBE": 0.41, "PBEsol": 0.41}, "initial-state_part_in_r²SCAN_eV": 0.54, "final-state_part_in_r²SCAN_eV": -0.09}], "in_r²SCAN": {"bader_charge_without_and_with_the_hole_e": [0.75, 0.28], "correction_for_the_hole's_images_already_included_eV": 0.0}}], "agreement_of_the_functionals": {"shifts_whose_sign_they_agree_on": 5, "shifts_whose_sign_they_disagree_on": 0, "other_shifts_within_0.1_eV_of_zero_in_one_or_more": 4, "their_mean_span": "0.09 eV, or 38% of the shifts' mean size"}, "clean_face's_top_atoms'_binding_energies_in_r²SCAN_eV": ["O bonded to 3 Mo, 0.0 Å deep: 530.12", "Mo bonded to 2 O and 10 Mo, 1.1 Å deep: 228.29", "Mo bonded to O and 10 Mo, 1.2 Å deep: 228.05", "Mo bonded to 14 Mo, 3.4 Å deep: 228.01"], "structure": {"about": "In Å, with z along the outward normal. The atoms with lines are numbered, and the rest of the species and the slab's nearest atoms follow.", "cell_ang": [[10.891, 0.0, 0.0], [-3.63, 10.268, 0.0], [0.0, 0.0, 22.0]], "atoms": ["Al1 0.00 0.00 0.00", "O2 -1.74 -0.27 -0.28", "C3 -1.01 -4.02 -0.63", "C4 -2.82 -0.01 0.67", "C5 0.89 0.11 1.71", "C6 -3.02 -1.24 1.53", "Mo7 -0.83 -2.18 -2.51", "O8 0.02 1.35 -1.20", "Mo9 -1.76 0.41 -2.45", "Mo10 -2.46 -4.76 -2.47", "H 1.95 -0.13 1.59", "H 0.49 -0.59 2.44", "H 0.83 1.11 2.14", "H -0.25 -4.57 -0.05", "H -1.98 -4.38 -0.25", "H -0.95 -2.97 -0.29", "C -2.53 1.25 1.45", "H -3.40 1.52 2.06", "H -2.32 2.09 0.78", "H -1.68 1.12 2.13", "H -3.72 0.15 0.07", "H -3.27 -2.10 0.90", "H -2.11 -1.46 2.10", "H -3.84 -1.08 2.23", "O 0.68 -1.17 -1.22", "Mo 1.22 0.40 -2.58", "O -3.94 -3.83 -1.38", "Mo 0.28 2.95 -2.52", "O -2.97 -6.44 -1.36", "Mo 0.14 -4.70 -2.47", "O -4.82 -1.29 -1.40", "O 1.66 -3.80 -1.34", "Mo -4.30 0.35 -2.52", "Mo -3.42 -2.22 -2.54", "Mo -1.58 -3.46 -4.74", "O -5.70 1.29 -1.37", "Mo -2.47 -0.86 -4.74", "Mo -2.56 3.01 -2.55", "Mo -1.55 -7.34 -2.49", "Mo 0.23 -0.88 -4.69", "Mo -3.39 -6.03 -4.73", "O -1.14 3.86 -1.37", "Mo -0.66 1.68 -4.69", "Mo -5.31 -4.66 -2.58", "Mo 2.07 -2.18 -2.48", "Mo -4.37 -7.18 -2.59", "Mo -3.38 1.69 -4.76", "Mo -0.67 -6.01 -4.74"]}, "run_times": ["the ground state of a slab in VASP, in PBEsol and then RPBE and then r²SCAN (92 atoms): 1,937 s on 16 vCPUs (AMD EPYC).", "a core hole of a slab in VASP, in PBEsol and then RPBE and then r²SCAN, 10 runs (92 atoms): 2,203 to 4,681 s each on 16 vCPUs (AMD EPYC, Intel Xeon)."]}